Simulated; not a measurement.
{"formula": "LaAs2P3", "space_group": "P2_1/m", "property": "lattice thermal conductivity", "of": {"temperature_K": 300}, "method": {"name": "the phonons' Boltzmann equation with three-phonon, four-phonon and isotope scattering but none by electrons, and wave-like tunnelling between branches, on forces from r²SCAN", "program": "The DFT code, phono3py 4.13 and FourPhonon 1.3, with our own scripts for the force constants", "known_error": "In our test of r²SCAN near 300 K on 44 crystals that are bonded in three dimensions, it lay typically 13% above single crystals' measured values and 50% above polycrystals', and one in ten was off by a factor of 2. None of those was a metal or a magnet, or held hydrogen."}, "notes": ["As and P are ordered here on sites with like surroundings, over which a real sample may mix them at random. The conductivity is the ordered model's. Scattering by disorder is left out, so the disordered alloy's may be several times lower, above all where it mixes unlike masses.", "The conductivity is a mean over directions, for the perfect lattice as it is at 0 K, whether or not that survives to this temperature.", "The force constants were fitted to the forces in 118 randomly displaced supercells, without the long-range forces of Born charges, which need a gap.", "In r²SCAN the crystal has no gap, or one of under 0.1 eV. Heat that electrons carry, which is most of a good metal's, is left out, and so is their scattering of phonons. In our test, InAs, InSb and black phosphorus, whose calculated gaps are under 0.1 eV, came within 13% of their measured conductivities. Cu, TiC and θ-TaN came within 15% of the lattice's part in published calculations that have that scattering, but W was 4 times as high. Al was about 2 to 3.5 times as high as published even without it. TiN, HfN, TaC and NbC, which were checked for their high values, were 4 to 9 times as high as published lattice parts.", "The strongest bonds set the cubic forces' share, which says little of a loosely held atom.", "The carriers' medians are weighted by the heat that each mode carries, and that of the free path needn't be the product of the other two. These medians follow whichever modes still carry the heat, so more scattering can raise them.", "The carriers' speed along a direction is only its part that way, and the figures that name no direction are of the mean.", "Branches are counted from the lowest at each wavevector.", "The phonons' mesh has 605 wavevectors, and a listed mode's share of the heat is that of all its equivalent wavevectors together. The modes nearest Γ also stand for the longer waves that the mesh misses, so their shares, and those of the lowest frequencies, depend on the mesh. The four-phonon rates are sampled at random, so the lifetime and share of a mode that is scattered mostly that way can be far off.", "Tunnelling between branches is in the conductivity, and is left out of the shares of the heat and of the medians.", "The heat capacity and the diffusivity too are the vibrations' alone.", "The supercells' electrons are smeared by 0.2 eV, which weakens any anomaly that comes from the Fermi surface.", "Wavevectors q are in the reciprocal axes of the conventional cell."], "caution": "The crystal's structure or ground state is in some doubt; see the notes after the results.", "structure": {"cell": {"a": 4.967, "b": 9.854, "c": 5.771, "beta": 107.26}, "sites": [["La", "2e", 0.0807, 0.25, 0.3861], ["As", "4f", 0.2785, 0.5517, 0.3778], ["P", "2e", 0.2837, 0.25, 0.9325], ["P", "4f", 0.3841, 0.593, 0.0219]], "relaxed_in": "r²SCAN", "starting_structure": "a calculated one, made by putting other elements into a structure from the Materials Project or the Crystallography Open Database and relaxing it with the learned potential PET-OMat"}, "values": {"conductivity_W_per_m_K": 2.4, "conductivity_by_axis_W_per_m_K": {"a": 1.5, "b": 3.2, "c": 3.0}, "principal_conductivities_W_per_m_K": [0.73, 3.2, 3.2], "isotopically_pure_conductivity_W_per_m_K": 2.4, "conductivity_in_100_nm_grains_W_per_m_K": 1.8, "conductivity_by_axis_within_one_100_nm_grain_W_per_m_K": {"a": 1.1, "b": 2.7, "c": 2.1}, "frequency_below_which_heat_is_carried_in_100_nm_grains_cm-1": {"50%": 66, "90%": 215}, "percent_of_heat_by_the_lowest_three_branches_in_100_nm_grains": 41, "lattice_thermal_diffusivity_mm2_per_s": 1.4, "isochoric_heat_capacity_MJ_per_m3_K": 1.66, "heat_carriers": {"median_free_path_nm": 12, "median_speed_km_per_s": 2.2, "median_lifetime_ps": 6.4, "percent_of_heat_capacity_that_carries_half_the_heat": 1.7}, "heat_carriers_along_the_best_direction": {"median_speed_km_per_s": 2.1, "median_lifetime_ps": 10, "percent_of_heat_capacity_that_carries_half_the_heat": 0.47}, "heat_carriers_along_the_worst_direction": {"median_speed_km_per_s": 1.0, "median_lifetime_ps": 7.7, "percent_of_heat_capacity_that_carries_half_the_heat": 0.45}, "frequency_below_which_heat_is_carried_cm-1": {"50%": 53, "90%": 197}, "percent_of_heat_by_frequency_cm-1": {"0 to 50": 49, "50 to 100": 25, "100 to 150": 10, "150 to 200": 6, "200 to 250": 3, "250 to 300": 0, "300 to 350": 1, "350 to 400": 0, "400 to 450": 4, "over 450": 1}, "percent_of_heat_by_branch": {"1": 10, "2": 20, "3": 24, "4": 6, "5": 4, "6": 2, "7 to 36": 34}, "modes_that_carry_the_most_heat": [{"branch": 3, "at": "q = (0, 0, 1/11)", "equivalent_wavevectors": 2, "frequency_cm-1": 29, "speed_km_per_s": 5.3, "lifetime_ps": 49, "percent_of_heat": 4.6}, {"branch": 3, "at": "q = (1/11, 0, 0)", "equivalent_wavevectors": 2, "frequency_cm-1": 21, "speed_km_per_s": 4.6, "lifetime_ps": 51, "percent_of_heat": 4.4}, {"branch": 2, "at": "q = (0, 1/5, 1/11)", "equivalent_wavevectors": 4, "frequency_cm-1": 29, "speed_km_per_s": 3.4, "lifetime_ps": 37, "percent_of_heat": 3.0}, {"branch": 2, "at": "q = (1/11, 1/5, 0)", "equivalent_wavevectors": 4, "frequency_cm-1": 24, "speed_km_per_s": 2.7, "lifetime_ps": 36, "percent_of_heat": 2.0}, {"branch": 3, "at": "q = (0, 1/5, 0)", "equivalent_wavevectors": 2, "frequency_cm-1": 37, "speed_km_per_s": 4.5, "lifetime_ps": 18, "percent_of_heat": 1.8}, {"branch": 2, "at": "q = (1/11, 1/5, −1/11)", "equivalent_wavevectors": 4, "frequency_cm-1": 32, "speed_km_per_s": 2.9, "lifetime_ps": 29, "percent_of_heat": 1.7}, {"branch": 3, "at": "q = (1/11, 0, −1/11)", "equivalent_wavevectors": 2, "frequency_cm-1": 38, "speed_km_per_s": 5.3, "lifetime_ps": 14, "percent_of_heat": 1.6}, {"branch": 2, "at": "q = (0, 1/5, 0)", "equivalent_wavevectors": 2, "frequency_cm-1": 19, "speed_km_per_s": 2.8, "lifetime_ps": 39, "percent_of_heat": 1.4}], "heat_capacity_weighted_anharmonic_linewidth_percent_of_frequency": 1.8, "cubic_forces_at_classical_thermal_displacements_percent_of_harmonic": 18, "four_phonon_percent_of_heat_carrying_phonons_scattering": 23, "tunnelling_percent_of_conductivity": 5}, "ground_state": {"method": "r²SCAN", "program": "dft", "energy_above_hull_meV_per_atom": 11, "magnetic_order": "none"}, "notes_on_the_results": {"notes": ["The direction of the lowest principal value lies 17° from the normal to b and c.", "The conductivity would be 37% higher without four-phonon scattering, and unchanged in the relaxation-time approximation.", "Our own correction for the longest sound waves, which phono3py's mesh samples poorly, gives 11% of the conductivity.", "The grains' walls are taken to scatter every phonon. The conductivity in grains includes 0.13 W/(m K) of tunnelling, which was calculated again with the walls' scattering added to the modes' widths. The values by axis within one grain include tunnelling.", "Tunnelling isn't calculated again for the mean values without four-phonon scattering and with one isotope of each element, but is held at 0.13 W/(m K).", "By the fitted force constants, the lowest optical mode at Γ is 54 cm⁻¹, with 86% of its kinetic energy on La; and the lowest mode of the waves that double the cell, at q = (1/2, 0, 0), is 29 cm⁻¹, with 54% of its kinetic energy on As, 36% on La and 10% on P. Under 40 cm⁻¹ the fit can be off by tens of cm⁻¹, and can hide a weak instability. A mode can be low because its atoms are heavy, so these shares needn't show which atom is held most loosely.", "A separate calculation of its harmonic spectrum, by frozen waves, found no imaginary mode at its own wavevectors.", "The remaining notes are on the crystal's structure and ground state.", "The ground state's bands, in r²SCAN, touch or overlap only slightly, and that functional can close a real gap."]}, "run_times": {"this_property": ["Drawing of randomly displaced supercells: 2 s on 4 vCPUs (AMD EPYC).", "r²SCAN single point, 122 runs: from 13 s (36 atoms, 24 k-points) to 66 s (60 atoms, 48 k-points) on 16 vCPUs (AMD EPYC), summing to 59 min.", "phono3py and FourPhonon, phonon Boltzmann transport with three-phonon scattering and randomly sampled four-phonon processes, after a fit of force constants to given forces (12 atoms, 605 three-phonon q-points): 8.8 min on 16 vCPUs (AMD EPYC).", "Together these used 18 vCPU-hours."]}}